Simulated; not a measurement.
{"formula": "Y5CS4", "space_group": "I4/mmm", "property": "relaxed structure and formation energy", "method": {"name": "r²SCAN", "program": "dft", "known_error": "On compounds other than oxides and halides in our tests, it missed measured formation enthalpies by 0.06 eV per atom and volumes by 1.6% on average. Its competing phases and elements may have used any of our builds. Put on one zero, their energies agreed within 0.13 meV per atom in nine of ten, but about one magnetic run in fifty ended in another state."}, "notes": ["A learned potential took the relaxation's first steps, and DFT finished it. No distortion of lower symmetry was looked for, except any that an order of spins or orbitals brings, so the crystal may be unstable against one.", "The hull is built from a list of measured and predicted phases of these elements, in the same method. Most of those were relaxed by a learned potential and then loosely by DFT, which in a few left the potential's cell as it was.", "In our tests the cohesive energies of 22 transition metals missed by 0.4 eV per atom on average, and a compound carries its elements' errors in proportion.", "The states at the Fermi level are averaged over about 0.1 eV.", "A label such as Y1 counts that element's sites, in the structure's order.", "The formation energy is relative to hcp Y (ferromagnetic in r²SCAN, unlike the real metal; the moments lower that metal by about 40 meV per Y atom), graphite and orthorhombic S₈.", "Our list of phases has no other structure of this formula, so none was compared."], "structure": {"cell": {"a": 3.857, "c": 27.425}, "sites": [["Y", "2a", 0, 0, 0], ["Y", "4e", 0, 0, 0.2027], ["Y", "4e", 0, 0, 0.4129], ["C", "2b", 0, 0, 0.5], ["S", "4e", 0, 0, 0.1003], ["S", "4e", 0, 0, 0.3044]], "relaxed_in": "r²SCAN", "before_relaxation": {"source": "a calculated one from the Alexandria database", "space_group": "I4/mmm", "cell": {"a": 3.867, "c": 27.462}, "sites": [["Y", "2a", 0, 0, 0], ["Y", "4e", 0, 0, 0.2023], ["Y", "4e", 0, 0, 0.4127], ["C", "2b", 0, 0, 0.5], ["S", "4e", 0, 0, 0.1002], ["S", "4e", 0, 0, 0.3041]]}}, "values": {"formation_energy_eV_per_atom": -1.943, "energy_above_hull_meV_per_atom": 72, "cohesive_energy_eV_per_atom": 5.95, "band_gap_eV": 0.0, "states_at_fermi_level_per_eV_per_atom": 0.32, "unenhanced_sommerfeld_coefficient_mJ_per_K2_per_mol_of_atoms": 0.76, "density_g_per_cm3": 4.76, "volume_Å3_per_atom": 20.4, "magnetic_order": "none", "dimensions_of_bonding": 3, "is_polar": false, "nearest_neighbours_Å": {"Y–C": 2.39, "Y–S": 2.73}, "neighbours": {"Y1": "4 C at 2.73 Å, 2 S at 2.75 Å and 8 Y at 3.62 Å [YC₄S₂ octahedron]", "Y2": "6 S (4 at 2.73, 1 at 2.79 and 1 at 2.81 Å) [YS₆ octahedron, angles 86 to 94°]", "Y3": "1 C at 2.39 Å, 5 S (4 at 2.75 and 1 at 2.98 Å) and 4 Y at 3.62 Å [YCS₅ octahedron, angles 82 to 98°]", "C": "6 Y (2 at 2.39 and 4 at 2.73 Å, the nearest two 180° apart)", "S1": "6 Y (5 at 2.75 and 1 at 2.81 Å)", "S2": "6 Y (4 at 2.73, 1 at 2.79 and 1 at 2.98 Å)"}, "lowest_mixture_of_other_formulas": [{"formula": "Y6CS5", "space_group": "C2/m", "share_of_atoms": 0.8, "formation_energy_eV_per_atom": -2.061, "structure_is_from": "Alexandria"}, {"formula": "Y3CS2", "space_group": "C2/m", "share_of_atoms": 0.2, "formation_energy_eV_per_atom": -1.829, "structure_is_by_analogy": true}], "energy_above_that_mixture_meV_per_atom": 72}, "notes_on_the_results": {"notes": ["Through its 4 C and 2 S, Y1 shares edges with 12 Y, and corners with 6 Y (Y–C/S–Y 180°). Through its 6 S, Y2 shares edges with 12 Y, and corners with 6 Y (Y–S–Y 172 to 180°). Through its 1 C and 5 S, Y3 shares edges with 12 Y, and corners with 6 Y (Y–C/S–Y 165 to 180°).", "No lower state came from starting with parallel or opposed spins."]}, "run_times": {"relaxation_and_ground_state": ["The learned potential PET-MAD, first guess at the structure, which DFT may not use (10 atoms): 10 s on 4 vCPUs (Intel Xeon).", "r²SCAN single point, 8 runs (10 atoms): from 6 s (243 k-points, light settings) to 16 s (243 k-points, spin-polarised, light settings) on 4 vCPUs (AMD EPYC), summing to 93 s.", "r²SCAN single point, 3 runs (20 atoms, 100 k-points, spin-polarised, light settings): 11 to 12 s each on 16 vCPUs (AMD EPYC), summing to 35 s.", "r²SCAN relaxation (10 atoms, 200 k-points, 5 steps): 9 s on 16 vCPUs (AMD EPYC).", "r²SCAN single point with band energies (10 atoms, 200 k-points, bands at 119 k-points): 8 s on 16 vCPUs (AMD EPYC).", "Together these used 21 vCPU-minutes."]}}